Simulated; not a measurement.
{"formula": "MgRh3Al2", "space_group": "P4/mmm", "property": "electric field gradients and quadrupole couplings", "method": {"name": "r²SCAN", "program": "dft", "known_error": "In our tests on 74 crystals, 83 quadrupole couplings of various elements lay typically 10% from the measured ones, and within 25% four times in five, though small ones can be far off."}, "notes": ["The gradients are for atoms at rest. Vzz is the tensor's principal value of largest size. A coupling is the size of eQVzz/h, for the isotope's tabulated quadrupole moment Q (Stone, IAEA, INDC(NDS)-0833, 2021). A site's number counts its element's sites in the structure's order."], "caution": "Some of these results are doubtful; see the notes after them.", "values": {"sites": {"Mg": {"Vzz_1e21_V_per_m2": 0.19, "asymmetry": 0.0, "isotope": "25Mg", "quadrupole_coupling_size_MHz": 0.906, "highest_NQR_line_MHz": 0.272}, "Rh1": {"Vzz_1e21_V_per_m2": -2.52, "asymmetry": 0.0}, "Rh2": {"Vzz_1e21_V_per_m2": 1.99, "asymmetry": 0.0}, "Al": {"Vzz_1e21_V_per_m2": -0.16, "asymmetry": 0.0, "Vzz_axis": "along c", "isotope": "27Al", "quadrupole_coupling_size_MHz": 0.568, "highest_NQR_line_MHz": 0.17}}}, "structure": {"cell": {"a": 2.998, "c": 9.117}, "sites": [["Mg", "1a", 0, 0, 0], ["Rh", "1d", 0.5, 0.5, 0.5], ["Rh", "2h", 0.5, 0.5, 0.1805], ["Al", "2g", 0, 0, 0.3334]], "relaxed_in": "r²SCAN", "starting_structure": "a calculated one from the Open Quantum Materials Database"}, "ground_state": {"method": "r²SCAN", "program": "dft", "energy_above_hull_meV_per_atom": 6, "magnetic_order": "none"}, "notes_on_the_results": {"notes": ["By Löwdin's projections, Al's p orbital along the axis of Vzz holds 0.79 electrons, and the two across it 0.72 each on average. These counts move charge from anions to cations, so they compare only between sites with like neighbours, and to about 0.03 electron. In our tests an imbalance of under 0.2 electron followed the gradient poorly.", "At Mg, Rh1 and Rh2, a coarser mesh of k-points may change the gradient by up to a quarter, or by 0.04 × 10²¹ V/m² where it is small.", "The remaining notes are on the crystal's structure and ground state.", "The crystal lies 6 meV per atom above another structure of this formula, one built by analogy with a form of Y₃MgAl₂, in space group P-3m1."]}, "run_times": {"this_property": ["r²SCAN single point with electric field gradients (6 atoms, 4,704 k-points): 9 s on 16 vCPUs (AMD EPYC).", "r²SCAN single point with electric field gradients (6 atoms, 2,250 k-points): 14 s on 4 vCPUs (AMD EPYC).", "r²SCAN single point (6 atoms, 1,152 k-points): 16 s on 4 vCPUs (AMD EPYC).", "Together these used 4.4 vCPU-minutes."]}}